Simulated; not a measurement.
{"formula": "Rb2NaNiCl6", "space_group": "P-3m1", "property": "band gap", "method": {"name": "HSE06, without phonons or spin–orbit coupling", "program": "dft", "known_error": "In our tests HSE06 and r²SCAN disagreed on which magnets are half-metals, as on Co₂MnSi and Co₂FeSi, and we have no test of one spin's gap against measurement."}, "notes": ["HSE06 exaggerates a metal's splitting of the spins, and can make a half-metal of one that really has no such gap, or no moments.", "The calculation keeps the crystal's symmetry, so it could miss a gap that needs orbitals or charges to order, or atoms to pair.", "The remaining notes are on the crystal's structure and ground state.", "r²SCAN+U+rVV10 can choose the wrong magnetic order, or give one to a crystal that really has none."], "caution": "The crystal's structure or ground state is in some doubt; see the notes after the results.", "structure": {"cell": {"a": 6.836, "c": 6.409}, "sites": [["Rb", "2d", "1/3", "2/3", 0.285], ["Na", "1a", 0, 0, 0], ["Ni", "1b", 0, 0, 0.5], ["Cl", "6i", 0.163, 0.837, 0.7112]], "relaxed_in": "r²SCAN+U+rVV10 (U = 2.4 eV on Ni)", "starting_structure": "a calculated one, made by putting other elements into a structure from the Materials Project or the Crystallography Open Database and relaxing it with the learned potential PET-OMat"}, "values": {"band_gap_eV": 0.0, "gap_of_one_spin_eV": 3.91, "sizes_of_the_largest_moments_within_atomic_spheres_μB": {"Ni": 1.38}}, "ground_state": {"method": "r²SCAN+U+rVV10", "program": "dft", "energy_above_hull_meV_per_atom": 72, "band_gap_eV": 0.0, "magnetic_order": "ferromagnetic", "kind_of_order_is_decided_in_this_method": false}, "notes_on_the_results": {"notes": ["The valence and conduction bands overlap, by at least 0.45 eV.", "It is a half-metal in HSE06: the minority spin has a gap of 3.91 eV, with the Fermi level about 0.8 eV above the gap's lower edge.", "In r²SCAN+U+rVV10 it is a half-metal too.", "The remaining notes are on the crystal's structure and ground state.", "The magnetic order is undecided, since the lowest states are too close to rank with confidence.", "The crystal comes out as a metal with its U, which suits insulators: a U favours moments, and an order of charges or orbitals that would open a gap can be missed."]}, "run_times": {"this_property": ["HSE06 single point with band energies (10 atoms, 80 k-points, bands at 6 k-points, spin-polarised): 48 s on 16 vCPUs (Intel Xeon).", "HSE06 single point with band energies (10 atoms, 80 k-points, bands at 6 k-points, spin-polarised): 52 s on 32 vCPUs (Intel Xeon).", "PBEsol+U single point, 2 runs (10 atoms, 18 k-points, spin-polarised): 6 s each on 4 vCPUs (Intel Xeon).", "PBEsol+U search for the lowest filling of the orbitals (10 atoms, 18 k-points, spin-polarised, light settings): 13 s on 4 vCPUs (Intel Xeon).", "Together these used 42 vCPU-minutes."]}}